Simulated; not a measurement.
{"series": "A molecule breaks one of a surface atom's bonds (the etchant: HF; the surface: α-cristobalite SiO₂(101) with 4.9 Cl per nm²; the site: 1; the bond: to Cl; the atom's end groups: Cl; the atom's bonds to the solid: 3)", "what_changes": "the proton's relay", "about": "These values are gathered from the members' own records, and the series may have further members that aren't given here. A pair of members is compared in the methods that have both. The methods disagree on it if two put it in opposite orders, each by more than any stated margin, and it's otherwise too close to tell if one is within that margin. Signs are counted likewise. A percentage is null where the mean size is within the margin. Agreement between methods doesn't show that they're right.", "quantities": [{"quantity": "the barrier from the lowest earlier minimum on the surface to the saddle, in eV", "methods_and_checks": ["Plane-wave PAW DFT on slabs in VASP 6.6.1, with no zero-point terms. A learned potential proposed the structures, r²SCAN+rVV10 converged them, and any other method is a single point on those. Where 17 saddles from the same search were set against experiments, mostly for small molecules on silicon and metals, r²SCAN+rVV10's energy from the gas was off by 0.38 eV on average (70% of their mean size), and too low in 16. Against seven measured activation energies of eliminations from silanes, halodisilanes and germanes in the gas, r²SCAN+rVV10 with zero-point terms was off by 0.18 eV on average (8%), and missed our mark on the changes between like reactions (0.28 eV off, or about 100% of their mean size). On those molecules ωB97M-V (7%) and CCSD(T) (5%) met our marks. The highest step of one atom's removal didn't predict the measured activation energies of eight whole etches of Si and SiO₂, and missed our mark. Three of those, all by halogens or their atoms, had a stage for which no path to a stable product was found, and the other five were off by 0.8 eV on average (about 80%). These checks, and any counts of repeated searches, are from calculations in our DFT code, another code. The quickest 26 of 28 steps that were searched afresh in both codes had the same sort of outcome, though in one a search found only a part of the path. Their r²SCAN+rVV10 barriers and other energies differed by a mean 0.018 eV (under 2%), and by at most 0.05 eV but for two reaction energies (0.13 and 0.28 eV), whose searches probably found different products. The other 2 weren't compared. RPBE has no dispersion term, so can put a state that dispersion binds, as it does a large adsorbed molecule, far too high. The methods' agreement is therefore also counted without it. A value “on a cluster” is a hybrid's on the slab, corrected to the named method on a cluster that is cut from it, and so isn't independent of that hybrid's."], "members": [{"member": "HF", "r²SCAN+rVV10": 1.12, "CCSD(T) on a cluster": 1.38, "HSE06-D3(BJ)": 1.2, "rev-vdW-DF2": 1.05, "RPBE": 1.18, "ωB97M-V on a cluster": 1.22}, {"member": "H₂O", "note": "Its own record lists a doubt.", "r²SCAN+rVV10": 0.79, "CCSD(T) on a cluster": 0.99, "HSE06-D3(BJ)": 0.86, "rev-vdW-DF2": 0.78, "RPBE": 1.0, "ωB97M-V on a cluster": 0.88}, {"member": "NH₃", "r²SCAN+rVV10": 0.27, "CCSD(T) on a cluster": 0.33, "HSE06-D3(BJ)": 0.3, "rev-vdW-DF2": 0.26, "RPBE": 0.39, "ωB97M-V on a cluster": 0.25}, {"member": "none", "r²SCAN+rVV10": 1.31, "CCSD(T) on a cluster": 1.54, "HSE06-D3(BJ)": 1.4, "rev-vdW-DF2": 1.24, "RPBE": 1.35, "ωB97M-V on a cluster": 1.4}], "agreement": {"margin": 0.03, "all methods but CCSD(T) on a cluster and RPBE and ωB97M-V on a cluster": {"on_each_member's_sign": {"agree": 4, "disagree": 0}, "on_each_pair's_order": {"agree": 6, "disagree": 0}}, "all methods": {"on_each_member's_sign": {"agree": 4, "disagree": 0}, "on_each_pair's_order": {"agree": 6, "disagree": 0}}, "HSE06-D3(BJ) against r²SCAN+rVV10": {"on_each_member's_sign": {"agree": 4, "disagree": 0}, "on_each_pair's_order": {"agree": 6, "disagree": 0}, "mean_difference": 0.0675, "mean_absolute_difference_as_percent_of_the_mean_size": 7.7, "mean_absolute_difference_in_changes_between_members_as_percent_of_their_mean_size": 5.5}, "rev-vdW-DF2 against r²SCAN+rVV10": {"on_each_member's_sign": {"agree": 4, "disagree": 0}, "on_each_pair's_order": {"agree": 6, "disagree": 0}, "mean_difference": -0.04, "mean_absolute_difference_as_percent_of_the_mean_size": 4.6, "mean_absolute_difference_in_changes_between_members_as_percent_of_their_mean_size": 7.0}, "CCSD(T) on a cluster against r²SCAN+rVV10": {"on_each_member's_sign": {"agree": 4, "disagree": 0}, "on_each_pair's_order": {"agree": 6, "disagree": 0}, "mean_difference": 0.187, "mean_absolute_difference_as_percent_of_the_mean_size": 21.5, "mean_absolute_difference_in_changes_between_members_as_percent_of_their_mean_size": 18.3}, "RPBE against r²SCAN+rVV10": {"on_each_member's_sign": {"agree": 4, "disagree": 0}, "on_each_pair's_order": {"agree": 6, "disagree": 0}, "mean_difference": 0.107, "mean_absolute_difference_as_percent_of_the_mean_size": 12.3, "mean_absolute_difference_in_changes_between_members_as_percent_of_their_mean_size": 16.5}, "ωB97M-V on a cluster against r²SCAN+rVV10": {"on_each_member's_sign": {"agree": 4, "disagree": 0}, "on_each_pair's_order": {"agree": 6, "disagree": 0}, "mean_difference": 0.065, "mean_absolute_difference_as_percent_of_the_mean_size": 8.6, "mean_absolute_difference_in_changes_between_members_as_percent_of_their_mean_size": 10.4}}}, {"quantity": "the largest rise on the whole way from the reactants to the products, any desorption included, in eV", "methods_and_checks": ["Plane-wave PAW DFT on slabs in VASP 6.6.1, with no zero-point terms. A learned potential proposed the structures, r²SCAN+rVV10 converged them, and any other method is a single point on those. Where 17 saddles from the same search were set against experiments, mostly for small molecules on silicon and metals, r²SCAN+rVV10's energy from the gas was off by 0.38 eV on average (70% of their mean size), and too low in 16. Against seven measured activation energies of eliminations from silanes, halodisilanes and germanes in the gas, r²SCAN+rVV10 with zero-point terms was off by 0.18 eV on average (8%), and missed our mark on the changes between like reactions (0.28 eV off, or about 100% of their mean size). On those molecules ωB97M-V (7%) and CCSD(T) (5%) met our marks. The highest step of one atom's removal didn't predict the measured activation energies of eight whole etches of Si and SiO₂, and missed our mark. Three of those, all by halogens or their atoms, had a stage for which no path to a stable product was found, and the other five were off by 0.8 eV on average (about 80%). These checks, and any counts of repeated searches, are from calculations in our DFT code, another code. The quickest 26 of 28 steps that were searched afresh in both codes had the same sort of outcome, though in one a search found only a part of the path. Their r²SCAN+rVV10 barriers and other energies differed by a mean 0.018 eV (under 2%), and by at most 0.05 eV but for two reaction energies (0.13 and 0.28 eV), whose searches probably found different products. The other 2 weren't compared. RPBE has no dispersion term, so can put a state that dispersion binds, as it does a large adsorbed molecule, far too high. The methods' agreement is therefore also counted without it. A value “on a cluster” is a hybrid's on the slab, corrected to the named method on a cluster that is cut from it, and so isn't independent of that hybrid's."], "members": [{"member": "HF", "r²SCAN+rVV10": 1.12, "CCSD(T) on a cluster": 1.38, "HSE06-D3(BJ)": 1.2, "rev-vdW-DF2": 1.05, "RPBE": 1.18, "ωB97M-V on a cluster": 1.22}, {"member": "H₂O", "note": "Its own record lists a doubt.", "r²SCAN+rVV10": 0.79, "CCSD(T) on a cluster": 0.99, "HSE06-D3(BJ)": 0.86, "rev-vdW-DF2": 0.78, "RPBE": 1.0, "ωB97M-V on a cluster": 0.88}, {"member": "NH₃", "note": "It includes the relay's own desorption.", "r²SCAN+rVV10": 0.87, "CCSD(T) on a cluster": 0.56, "HSE06-D3(BJ)": 0.79, "rev-vdW-DF2": 0.77, "RPBE": 0.39, "ωB97M-V on a cluster": 0.64}, {"member": "none", "r²SCAN+rVV10": 1.31, "CCSD(T) on a cluster": 1.54, "HSE06-D3(BJ)": 1.4, "rev-vdW-DF2": 1.24, "RPBE": 1.41, "ωB97M-V on a cluster": 1.4}], "agreement": {"margin": 0.03, "all methods but CCSD(T) on a cluster and RPBE and ωB97M-V on a cluster": {"on_each_member's_sign": {"agree": 4, "disagree": 0}, "on_each_pair's_order": {"agree": 5, "disagree": 1}}, "all methods": {"on_each_member's_sign": {"agree": 4, "disagree": 0}, "on_each_pair's_order": {"agree": 5, "disagree": 1}}, "HSE06-D3(BJ) against r²SCAN+rVV10": {"on_each_member's_sign": {"agree": 4, "disagree": 0}, "on_each_pair's_order": {"agree": 5, "disagree": 1}, "mean_difference": 0.04, "mean_absolute_difference_as_percent_of_the_mean_size": 7.8, "mean_absolute_difference_in_changes_between_members_as_percent_of_their_mean_size": 28.7}, "rev-vdW-DF2 against r²SCAN+rVV10": {"on_each_member's_sign": {"agree": 4, "disagree": 0}, "on_each_pair's_order": {"agree": 5, "disagree": 0, "too_close_to_tell": 1}, "mean_difference": -0.0625, "mean_absolute_difference_as_percent_of_the_mean_size": 6.1, "mean_absolute_difference_in_changes_between_members_as_percent_of_their_mean_size": 14.9}, "CCSD(T) on a cluster against r²SCAN+rVV10": {"on_each_member's_sign": {"agree": 4, "disagree": 0}, "on_each_pair's_order": {"agree": 5, "disagree": 1}, "mean_difference": 0.095, "mean_absolute_difference_as_percent_of_the_mean_size": 24.4, "mean_absolute_difference_in_changes_between_members_as_percent_of_their_mean_size": 96.1}, "RPBE against r²SCAN+rVV10": {"on_each_member's_sign": {"agree": 4, "disagree": 0}, "on_each_pair's_order": {"agree": 5, "disagree": 1}, "mean_difference": -0.0275, "mean_absolute_difference_as_percent_of_the_mean_size": 20.8, "mean_absolute_difference_in_changes_between_members_as_percent_of_their_mean_size": 116.6}, "ωB97M-V on a cluster against r²SCAN+rVV10": {"on_each_member's_sign": {"agree": 4, "disagree": 0}, "on_each_pair's_order": {"agree": 5, "disagree": 1}, "mean_difference": 0.0125, "mean_absolute_difference_as_percent_of_the_mean_size": 12.5, "mean_absolute_difference_in_changes_between_members_as_percent_of_their_mean_size": 54.7}}}, {"quantity": "the saddle's energy from the gas, in eV", "methods_and_checks": ["Plane-wave PAW DFT on slabs in VASP 6.6.1, with no zero-point terms. A learned potential proposed the structures, r²SCAN+rVV10 converged them, and any other method is a single point on those. Where 17 saddles from the same search were set against experiments, mostly for small molecules on silicon and metals, r²SCAN+rVV10's energy from the gas was off by 0.38 eV on average (70% of their mean size), and too low in 16. Against seven measured activation energies of eliminations from silanes, halodisilanes and germanes in the gas, r²SCAN+rVV10 with zero-point terms was off by 0.18 eV on average (8%), and missed our mark on the changes between like reactions (0.28 eV off, or about 100% of their mean size). On those molecules ωB97M-V (7%) and CCSD(T) (5%) met our marks. The highest step of one atom's removal didn't predict the measured activation energies of eight whole etches of Si and SiO₂, and missed our mark. Three of those, all by halogens or their atoms, had a stage for which no path to a stable product was found, and the other five were off by 0.8 eV on average (about 80%). These checks, and any counts of repeated searches, are from calculations in our DFT code, another code. The quickest 26 of 28 steps that were searched afresh in both codes had the same sort of outcome, though in one a search found only a part of the path. Their r²SCAN+rVV10 barriers and other energies differed by a mean 0.018 eV (under 2%), and by at most 0.05 eV but for two reaction energies (0.13 and 0.28 eV), whose searches probably found different products. The other 2 weren't compared. RPBE has no dispersion term, so can put a state that dispersion binds, as it does a large adsorbed molecule, far too high. The methods' agreement is therefore also counted without it. A value “on a cluster” is a hybrid's on the slab, corrected to the named method on a cluster that is cut from it, and so isn't independent of that hybrid's."], "members": [{"member": "HF", "r²SCAN+rVV10": 0.45, "CCSD(T) on a cluster": 0.95, "HSE06-D3(BJ)": 0.7, "rev-vdW-DF2": 0.5, "RPBE": 1.18, "ωB97M-V on a cluster": 0.74}, {"member": "H₂O", "note": "Its own record lists a doubt.", "r²SCAN+rVV10": -0.09, "CCSD(T) on a cluster": 0.34, "HSE06-D3(BJ)": 0.15, "rev-vdW-DF2": 0.04, "RPBE": 0.9, "ωB97M-V on a cluster": 0.17}, {"member": "NH₃", "r²SCAN+rVV10": -0.81, "CCSD(T) on a cluster": -0.49, "HSE06-D3(BJ)": -0.62, "rev-vdW-DF2": -0.69, "RPBE": 0.14, "ωB97M-V on a cluster": -0.63}, {"member": "none", "r²SCAN+rVV10": 1.04, "CCSD(T) on a cluster": 1.38, "HSE06-D3(BJ)": 1.22, "rev-vdW-DF2": 1.03, "RPBE": 1.41, "ωB97M-V on a cluster": 1.23}], "agreement": {"margin": 0.03, "all methods but CCSD(T) on a cluster and RPBE and ωB97M-V on a cluster": {"on_each_member's_sign": {"agree": 3, "disagree": 1}, "on_each_pair's_order": {"agree": 6, "disagree": 0}}, "all methods": {"on_each_member's_sign": {"agree": 2, "disagree": 2}, "on_each_pair's_order": {"agree": 6, "disagree": 0}}, "HSE06-D3(BJ) against r²SCAN+rVV10": {"on_each_member's_sign": {"agree": 3, "disagree": 1}, "on_each_pair's_order": {"agree": 6, "disagree": 0}, "mean_difference": 0.215, "mean_absolute_difference_as_percent_of_the_mean_size": 36.0, "mean_absolute_difference_in_changes_between_members_as_percent_of_their_mean_size": 4.3}, "rev-vdW-DF2 against r²SCAN+rVV10": {"on_each_member's_sign": {"agree": 3, "disagree": 1}, "on_each_pair's_order": {"agree": 6, "disagree": 0}, "mean_difference": 0.0725, "mean_absolute_difference_as_percent_of_the_mean_size": 13.0, "mean_absolute_difference_in_changes_between_members_as_percent_of_their_mean_size": 8.0}, "CCSD(T) on a cluster against r²SCAN+rVV10": {"on_each_member's_sign": {"agree": 3, "disagree": 1}, "on_each_pair's_order": {"agree": 6, "disagree": 0}, "mean_difference": 0.397, "mean_absolute_difference_as_percent_of_the_mean_size": 66.5, "mean_absolute_difference_in_changes_between_members_as_percent_of_their_mean_size": 10.3}, "RPBE against r²SCAN+rVV10": {"on_each_member's_sign": {"agree": 2, "disagree": 2}, "on_each_pair's_order": {"agree": 6, "disagree": 0}, "mean_difference": 0.76, "mean_absolute_difference_as_percent_of_the_mean_size": 127.2, "mean_absolute_difference_in_changes_between_members_as_percent_of_their_mean_size": 34.2}, "ωB97M-V on a cluster against r²SCAN+rVV10": {"on_each_member's_sign": {"agree": 3, "disagree": 1}, "on_each_pair's_order": {"agree": 6, "disagree": 0}, "mean_difference": 0.23, "mean_absolute_difference_as_percent_of_the_mean_size": 38.5, "mean_absolute_difference_in_changes_between_members_as_percent_of_their_mean_size": 6.6}}}, {"quantity": "the adsorption energy, in eV", "methods_and_checks": ["Plane-wave PAW DFT on slabs in VASP 6.6.1, with no zero-point terms. A learned potential proposed the structures, r²SCAN+rVV10 converged them, and any other method is a single point on those. Where 17 saddles from the same search were set against experiments, mostly for small molecules on silicon and metals, r²SCAN+rVV10's energy from the gas was off by 0.38 eV on average (70% of their mean size), and too low in 16. Against seven measured activation energies of eliminations from silanes, halodisilanes and germanes in the gas, r²SCAN+rVV10 with zero-point terms was off by 0.18 eV on average (8%), and missed our mark on the changes between like reactions (0.28 eV off, or about 100% of their mean size). On those molecules ωB97M-V (7%) and CCSD(T) (5%) met our marks. The highest step of one atom's removal didn't predict the measured activation energies of eight whole etches of Si and SiO₂, and missed our mark. Three of those, all by halogens or their atoms, had a stage for which no path to a stable product was found, and the other five were off by 0.8 eV on average (about 80%). These checks, and any counts of repeated searches, are from calculations in our DFT code, another code. The quickest 26 of 28 steps that were searched afresh in both codes had the same sort of outcome, though in one a search found only a part of the path. Their r²SCAN+rVV10 barriers and other energies differed by a mean 0.018 eV (under 2%), and by at most 0.05 eV but for two reaction energies (0.13 and 0.28 eV), whose searches probably found different products. The other 2 weren't compared. RPBE has no dispersion term, so can put a state that dispersion binds, as it does a large adsorbed molecule, far too high. The methods' agreement is therefore also counted without it. A value “on a cluster” is a hybrid's on the slab, corrected to the named method on a cluster that is cut from it, and so isn't independent of that hybrid's."], "members": [{"member": "HF", "r²SCAN+rVV10": -0.67, "CCSD(T) on a cluster": -0.43, "HSE06-D3(BJ)": -0.5, "rev-vdW-DF2": -0.54, "RPBE": 0.0, "ωB97M-V on a cluster": -0.48}, {"member": "H₂O", "note": "Its own record lists a doubt.", "r²SCAN+rVV10": -0.88, "CCSD(T) on a cluster": -0.64, "HSE06-D3(BJ)": -0.7, "rev-vdW-DF2": -0.74, "RPBE": -0.09, "ωB97M-V on a cluster": -0.71}, {"member": "NH₃", "r²SCAN+rVV10": -1.08, "CCSD(T) on a cluster": -0.82, "HSE06-D3(BJ)": -0.92, "rev-vdW-DF2": -0.95, "RPBE": -0.25, "ωB97M-V on a cluster": -0.88}, {"member": "none", "r²SCAN+rVV10": -0.27, "CCSD(T) on a cluster": -0.16, "HSE06-D3(BJ)": -0.18, "rev-vdW-DF2": -0.21, "RPBE": 0.06, "ωB97M-V on a cluster": -0.18}], "agreement": {"margin": 0.03, "all methods but CCSD(T) on a cluster and RPBE and ωB97M-V on a cluster": {"on_each_member's_sign": {"agree": 4, "disagree": 0}, "on_each_pair's_order": {"agree": 6, "disagree": 0}}, "all methods": {"on_each_member's_sign": {"agree": 2, "disagree": 1, "too_close_to_tell": 1}, "on_each_pair's_order": {"agree": 6, "disagree": 0}}, "HSE06-D3(BJ) against r²SCAN+rVV10": {"on_each_member's_sign": {"agree": 4, "disagree": 0}, "on_each_pair's_order": {"agree": 6, "disagree": 0}, "mean_difference": 0.15, "mean_absolute_difference_as_percent_of_the_mean_size": 20.7, "mean_absolute_difference_in_changes_between_members_as_percent_of_their_mean_size": 10.6}, "rev-vdW-DF2 against r²SCAN+rVV10": {"on_each_member's_sign": {"agree": 4, "disagree": 0}, "on_each_pair's_order": {"agree": 6, "disagree": 0}, "mean_difference": 0.115, "mean_absolute_difference_as_percent_of_the_mean_size": 15.9, "mean_absolute_difference_in_changes_between_members_as_percent_of_their_mean_size": 9.1}, "CCSD(T) on a cluster against r²SCAN+rVV10": {"on_each_member's_sign": {"agree": 4, "disagree": 0}, "on_each_pair's_order": {"agree": 6, "disagree": 0}, "mean_difference": 0.213, "mean_absolute_difference_as_percent_of_the_mean_size": 29.3, "mean_absolute_difference_in_changes_between_members_as_percent_of_their_mean_size": 17.0}, "RPBE against r²SCAN+rVV10": {"on_each_member's_sign": {"agree": 2, "disagree": 1, "too_close_to_tell": 1}, "on_each_pair's_order": {"agree": 6, "disagree": 0}, "mean_difference": 0.655, "mean_absolute_difference_as_percent_of_the_mean_size": 90.3, "mean_absolute_difference_in_changes_between_members_as_percent_of_their_mean_size": 61.4}, "ωB97M-V on a cluster against r²SCAN+rVV10": {"on_each_member's_sign": {"agree": 4, "disagree": 0}, "on_each_pair's_order": {"agree": 6, "disagree": 0}, "mean_difference": 0.163, "mean_absolute_difference_as_percent_of_the_mean_size": 22.4, "mean_absolute_difference_in_changes_between_members_as_percent_of_their_mean_size": 13.3}}}, {"quantity": "the reaction energy, in eV", "methods_and_checks": ["Plane-wave PAW DFT on slabs in VASP 6.6.1, with no zero-point terms. A learned potential proposed the structures, r²SCAN+rVV10 converged them, and any other method is a single point on those. Where 17 saddles from the same search were set against experiments, mostly for small molecules on silicon and metals, r²SCAN+rVV10's energy from the gas was off by 0.38 eV on average (70% of their mean size), and too low in 16. Against seven measured activation energies of eliminations from silanes, halodisilanes and germanes in the gas, r²SCAN+rVV10 with zero-point terms was off by 0.18 eV on average (8%), and missed our mark on the changes between like reactions (0.28 eV off, or about 100% of their mean size). On those molecules ωB97M-V (7%) and CCSD(T) (5%) met our marks. The highest step of one atom's removal didn't predict the measured activation energies of eight whole etches of Si and SiO₂, and missed our mark. Three of those, all by halogens or their atoms, had a stage for which no path to a stable product was found, and the other five were off by 0.8 eV on average (about 80%). These checks, and any counts of repeated searches, are from calculations in our DFT code, another code. The quickest 26 of 28 steps that were searched afresh in both codes had the same sort of outcome, though in one a search found only a part of the path. Their r²SCAN+rVV10 barriers and other energies differed by a mean 0.018 eV (under 2%), and by at most 0.05 eV but for two reaction energies (0.13 and 0.28 eV), whose searches probably found different products. The other 2 weren't compared. RPBE has no dispersion term, so can put a state that dispersion binds, as it does a large adsorbed molecule, far too high. The methods' agreement is therefore also counted without it. A value “on a cluster” is a hybrid's on the slab, corrected to the named method on a cluster that is cut from it, and so isn't independent of that hybrid's. A relay comes back unchanged, so it can't change this energy. Any differences here only show which forms of the surface and the product each case's search found."], "members": [{"member": "HF", "r²SCAN+rVV10": -0.55, "CCSD(T) on a cluster": -0.53, "HSE06-D3(BJ)": -0.42, "rev-vdW-DF2": -0.47, "RPBE": -0.58, "ωB97M-V on a cluster": -0.48}, {"member": "H₂O", "note": "Its own record lists a doubt.", "r²SCAN+rVV10": -0.55, "CCSD(T) on a cluster": -0.53, "HSE06-D3(BJ)": -0.42, "rev-vdW-DF2": -0.47, "RPBE": -0.58, "ωB97M-V on a cluster": -0.48}, {"member": "NH₃", "r²SCAN+rVV10": -0.55, "CCSD(T) on a cluster": -0.53, "HSE06-D3(BJ)": -0.42, "rev-vdW-DF2": -0.48, "RPBE": -0.59, "ωB97M-V on a cluster": -0.49}, {"member": "none", "r²SCAN+rVV10": -0.55, "CCSD(T) on a cluster": -0.52, "HSE06-D3(BJ)": -0.42, "rev-vdW-DF2": -0.47, "RPBE": -0.58, "ωB97M-V on a cluster": -0.48}], "agreement": {"margin": 0.03, "all methods but CCSD(T) on a cluster and RPBE and ωB97M-V on a cluster": {"on_each_member's_sign": {"agree": 4, "disagree": 0}, "on_each_pair's_order": {"agree": 0, "disagree": 0, "too_close_to_tell": 6}}, "all methods": {"on_each_member's_sign": {"agree": 4, "disagree": 0}, "on_each_pair's_order": {"agree": 0, "disagree": 0, "too_close_to_tell": 6}}, "HSE06-D3(BJ) against r²SCAN+rVV10": {"on_each_member's_sign": {"agree": 4, "disagree": 0}, "on_each_pair's_order": {"agree": 0, "disagree": 0, "too_close_to_tell": 6}, "mean_difference": 0.13, "mean_absolute_difference_as_percent_of_the_mean_size": 23.6, "mean_absolute_difference_in_changes_between_members_as_percent_of_their_mean_size": null}, "rev-vdW-DF2 against r²SCAN+rVV10": {"on_each_member's_sign": {"agree": 4, "disagree": 0}, "on_each_pair's_order": {"agree": 0, "disagree": 0, "too_close_to_tell": 6}, "mean_difference": 0.0775, "mean_absolute_difference_as_percent_of_the_mean_size": 14.1, "mean_absolute_difference_in_changes_between_members_as_percent_of_their_mean_size": null}, "CCSD(T) on a cluster against r²SCAN+rVV10": {"on_each_member's_sign": {"agree": 4, "disagree": 0}, "on_each_pair's_order": {"agree": 0, "disagree": 0, "too_close_to_tell": 6}, "mean_difference": 0.0225, "mean_absolute_difference_as_percent_of_the_mean_size": 4.1, "mean_absolute_difference_in_changes_between_members_as_percent_of_their_mean_size": null}, "RPBE against r²SCAN+rVV10": {"on_each_member's_sign": {"agree": 4, "disagree": 0}, "on_each_pair's_order": {"agree": 0, "disagree": 0, "too_close_to_tell": 6}, "mean_difference": -0.0325, "mean_absolute_difference_as_percent_of_the_mean_size": 5.9, "mean_absolute_difference_in_changes_between_members_as_percent_of_their_mean_size": null}, "ωB97M-V on a cluster against r²SCAN+rVV10": {"on_each_member's_sign": {"agree": 4, "disagree": 0}, "on_each_pair's_order": {"agree": 0, "disagree": 0, "too_close_to_tell": 6}, "mean_difference": 0.0675, "mean_absolute_difference_as_percent_of_the_mean_size": 12.3, "mean_absolute_difference_in_changes_between_members_as_percent_of_their_mean_size": null}}}]}